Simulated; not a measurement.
{"formula": "NiAlCrO4", "space_group": "P4_122", "property": "Bader charges", "method": {"name": "r²SCAN+U (U = 2.4 eV on Ni and 1 eV on Cr), with Bader's analysis of the density", "program": "our DFT code", "known_error": "In our tests on over 100 crystals, our DFT code's and VASP's mean charges of an element differed by 0.01 e in the median, and by about 0.3 e at most, in perchlorates, where our DFT code's match a calculation with all the electrons."}, "notes": ["A Bader charge is not an oxidation state: in a salt it's usually smaller, and in an alloy it also counts how the atoms share the space.", "Our own script averages the atoms' charges, and gives any maximum of the density on a bond between two like atoms of a non-metal or metalloid to those atoms.", "The remaining notes are on the crystal's structure and ground state.", "In our tests on oxides, the gap in r²SCAN with a U missed measured ones by 0.5 eV on average, and was about as often too wide as too narrow.", "r²SCAN+U can choose the wrong magnetic order, or give one to a crystal that really has none."], "caution": "The crystal's structure or ground state is in some doubt; see the notes after the results.", "structure": {"cell": {"a": 5.78, "c": 8.155}, "sites": [["Ni", "4a", 0, 0.2463, 0], ["Al", "4c", 0.2511, 0.2511, 0.375], ["Cr", "4b", 0.5, 0.2475, 0], ["O", "8d", 0.0047, 0.2588, 0.7469], ["O", "8d", 0.258, 0.4971, 0.9945]], "relaxed_in": "r²SCAN+U (U = 2.4 eV on Ni and 1 eV on Cr)", "starting_structure": "a calculated one from the Open Quantum Materials Database"}, "values": {"mean_charges_e": {"Ni": 1.32, "Al": 2.56, "Cr": 1.88, "O": -1.44}, "mean_basin_volumes_Å3": {"Ni": 8.3, "Al": 3.7, "Cr": 7.4, "O": 12.2}}, "ground_state": {"method": "r²SCAN+U", "program": "our DFT code", "energy_above_hull_meV_per_atom": 0, "magnetic_order": "antiferromagnetic"}, "notes_on_the_results": {"notes": ["The remaining notes are on the crystal's structure and ground state.", "In rougher runs, whose k-points may differ, another magnetic order has nearly the lowest one's energy, and a gap in r²SCAN+U that is about 0.3 eV narrower."]}, "run_times": {"this_property": ["Our DFT code, r²SCAN+U single point with Bader charges (56 atoms, 96 k-points, spin-polarised): 2.4 min on 16 vCPUs (AMD EPYC)."]}}